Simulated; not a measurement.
{"material": "amorphous SiO₂/largely crystalline HfO₂ with an oxide layer of 50% La and 50% Lu, at 3.6×10¹⁴ cations/cm²", "family": "thinner and thicker dipole layers between amorphous silica and largely crystalline hafnia", "design": {"dopant": "Lu", "codopant": "La", "share": 50, "cations": 4}, "added_cations_1e14_per_cm2": {"La": 1.81, "Lu": 1.81}, "method": "Learned potentials made this structure. NEP89 quenched the two films, and PET-MAD relaxed them, and then, with every mass set to 25 u, melted the middle of the stack at 5000 K, held it at 3200 K for 4.5 ps, cooled it to 1400 K in 9 ps and then to 100 K, and relaxed it. r²SCAN at 500 eV (PAW, Γ point, dipole correction) then relaxed it for up to 12 steps, towards 0.12 eV/Å. Atoms tagged 0 stayed where the potentials put them, and those tagged 2 moved as one body. The undoped stacks' and crystalline oxides' values were calculated beforehand in the DFT code, with the same PAW files. A threshold shift is the vacuum step of a blank, which is the same stack with a layer of HfO₂, less this stack's. The blank's layer has as many cations as this one. What HSE06 adds to the blank is taken from a blank with eight. No cell was tested for whether bonds still join the silica to the hafnia.", "check_against_measurements": "At this dose the method failed its check. With La, Al and Y, mean shifts from the blank were 0.165 V off, where predicting no shift gives 0.166, though the three came out in the measured order. From the stack with no layer, which wasn't the check's zero, they were 0.05 V off. The measured values were interpolated or scaled from other doses, and the other elements and quantities are unchecked at this one. Measured with La alone, in other stacks: −55 mV for each 10¹⁴/cm² (Suarez-Segovia et al., IEEE Electron Device Letters), and −0.35 V from a cap of unknown dose (Sato et al., VLSI Symposium 2008). No measured shift was compared for Lu.", "limits": "There is no silicon channel, gate metal or fixed charge, and the layer was put at the interface by hand. The potentials have no explicit long-range electrostatics. PET-MAD's energies favour large dipoles more than r²SCAN's do, so it probably exaggerates differences between layers. The slab's free faces can set its gap. The melt's height is fixed by an assumed volume for each oxide, which the added thickness mostly repeats.", "note": "This is one small glass. Its step scatters from glass to glass by 0.6 to 1.2 V, depending on the layer, so only the mean of many is a prediction. A state's shares are as the DFT code divides it among the atoms, and another division would give other shares.", "zero_of_the_shifts": "The blank only adds HfO₂ to HfO₂, which should shift nothing, yet its vacuum step lies 0.21 ± 0.05 V from that of the stack with no layer, for an unknown cause. So the zero of these shifts is unsure by about that much, and those from the blank were mostly more negative than the measured ones.", "threshold_shift_of_all_cells_V": {"mean": -0.319, "standard_error": 0.07, "cells": 128, "mean_from_the_stack_with_no_layer": -0.106}, "r2SCAN": {"vacuum_step_hafnia_less_silica_eV": -2.486, "slab_gap_eV": 3.31, "highest_filled_state_shares": {"O": 0.95, "Si": 0.03, "Hf": 0.0, "Lu": 0.0, "La": 0.02}, "lowest_empty_state_shares": {"O": 0.39, "Si": 0.0, "Hf": 0.61, "Lu": 0.0, "La": 0.0}, "threshold_shift_V": 0.24, "largest_force_left_eV_per_angstrom": 0.049, "dopants": {"La": {"effective_coordination_number": 4.65, "oxygen_bond_angstrom": 2.41, "share_of_its_oxygens_on_Si": 0.82, "share_of_its_oxygens_on_Hf": 0.27}, "Lu": {"effective_coordination_number": 4.93, "oxygen_bond_angstrom": 2.194, "share_of_its_oxygens_on_Si": 0.73, "share_of_its_oxygens_on_Hf": 0.36}}, "Si_O_Si_bridges": 41, "oxygens_on_one_Si": 15, "O_O_bonds": 0}, "structure_from_the_learned_potentials": {"cell_angstrom": [10.5, 10.5, 28.0], "elements": "O O O O Si Si O Si Si Si Si O O Si O O O O Si O O O Si O O O Si Si O Si Si Si Si O O O O Si O O O Si O Si O O O O Si O O O O O O Si Si O Si O O O O O Si O O O O Si O O Hf O O O O O O O O O O O O O O Hf O Hf O Hf O O Hf O O O O O Hf Hf O Hf O O O O O Hf O Hf Hf Hf O Hf O Hf O Hf O O O O O O Hf Hf Hf O Hf O O O Hf Hf Hf O O O O Hf Hf O O O Lu O La O O La O Lu", "tags": "1110011010111111010010010010010001010111011110111000001101001110101001011121111211222112221122121211212122222221122212121212111222121121211211121111111111", "positions_angstrom": [[1.373, 5.901, 10.96], [4.811, 5.45, 13.228], [1.173, 3.101, 15.786], [1.158, 9.436, 7.317], [10.282, 9.322, 8.123], [6.063, 5.168, 12.318], [5.074, 10.085, 10.558], [3.871, 9.848, 6.631], [2.204, 3.908, 14.808], [7.702, 5.45, 6.583], [3.846, 0.185, 9.602], [3.756, 6.963, 10.602], [1.762, 8.538, 10.848], [8.139, 7.49, 15.29], [6.04, 3.599, 11.788], [8.088, 3.549, 10.322], [6.388, 6.367, 6.383], [1.41, 4.23, 13.37], [8.786, 3.986, 8.976], [4.925, 8.612, 6.461], [10.263, 4.565, 9.248], [4.45, 1.598, 8.953], [5.206, 7.167, 7.144], [0.617, 1.766, 13.033], [5.641, 7.363, 8.709], [8.546, 9.056, 5.543], [2.383, 7.167, 11.404], [4.771, 2.083, 7.439], [7.656, 3.997, 5.848], [1.198, 4.689, 9.916], [1.164, 9.407, 5.705], [3.706, 4.853, 8.039], [9.131, 0.048, 5.946], [4.764, 4.946, 9.273], [3.899, 6.18, 7.104], [7.645, 5.054, 12.783], [9.299, 10.493, 7.576], [7.993, 3.662, 11.944], [6.833, 10.477, 12.73], [9.73, 4.068, 12.187], [9.624, 7.906, 7.663], [0.042, 0.323, 13.672], [2.166, 7.076, 12.997], [7.605, 1.077, 13.652], [4.987, 8.585, 12.797], [0.422, 7.996, 5.297], [2.788, 0.828, 10.6], [6.207, 6.214, 11.064], [5.12, 6.43, 9.93], [3.931, 3.467, 7.208], [6.352, 2.299, 7.307], [4.395, 0.877, 6.396], [0.125, 0.099, 5.24], [2.744, 9.601, 5.446], [6.945, 6.368, 15.254], [0.584, 3.216, 12.377], [9.46, 7.758, 6.027], [0.034, 9.913, 12.354], [7.792, 2.586, 6.654], [8.871, 6.288, 5.807], [9.873, 7.561, 11.506], [8.085, 2.242, 12.654], [9.446, 7.156, 14.472], [8.246, 1.367, 5.664], [5.337, 10.007, 12.2], [8.867, 2.793, 7.865], [1.42, 3.356, 10.921], [2.251, 5.004, 8.738], [7.91, 5.144, 8.188], [0.178, 8.882, 11.125], [3.472, 9.816, 8.219], [10.262, 9.539, 9.703], [1.799, 2.315, 17.501], [2.381, 5.451, 15.376], [1.425, 9.439, 22.758], [5.518, 5.838, 18.776], [0.746, 0.406, 17.644], [3.148, 0.887, 16.928], [3.025, 6.14, 19.091], [6.667, 5.941, 22.76], [5.962, 7.734, 17.224], [3.414, 2.883, 14.418], [1.739, 7.689, 20.941], [9.482, 9.444, 22.708], [9.479, 5.948, 22.715], [5.696, 0.492, 16.854], [0.796, 8.007, 17.392], [5.52, 0.691, 22.329], [4.269, 4.198, 20.748], [8.111, 5.944, 21.238], [3.159, 9.453, 18.982], [4.491, 7.766, 18.636], [4.269, 0.691, 20.743], [6.995, 4.193, 20.945], [6.87, 5.803, 17.223], [6.994, 0.692, 20.944], [0.247, 5.647, 18.268], [4.225, 5.951, 22.706], [5.629, 2.357, 18.575], [2.826, 4.151, 17.51], [5.523, 4.193, 22.332], [4.451, 0.588, 18.618], [6.993, 7.693, 20.947], [4.483, 4.087, 18.611], [1.742, 0.691, 20.94], [9.522, 0.693, 20.754], [9.481, 2.442, 22.709], [6.668, 9.443, 22.76], [1.74, 4.195, 20.935], [2.857, 9.44, 21.224], [4.226, 9.444, 22.698], [9.573, 0.839, 18.626], [1.986, 9.581, 16.485], [0.277, 0.691, 22.335], [9.521, 4.195, 20.755], [5.519, 7.692, 22.333], [6.675, 1.74, 14.873], [0.277, 4.192, 22.336], [8.686, 9.368, 18.858], [0.275, 7.69, 22.339], [3.272, 7.633, 16.932], [1.424, 5.938, 22.759], [5.748, 9.517, 18.939], [1.424, 2.445, 22.752], [7.501, 8.979, 15.375], [3.13, 2.299, 19.144], [6.894, 2.4, 16.933], [2.86, 5.942, 21.227], [8.109, 9.443, 21.237], [4.227, 2.443, 22.697], [9.388, 4.165, 18.665], [6.668, 2.442, 22.756], [4.452, 0.734, 12.882], [8.208, 4.072, 17.041], [8.111, 2.442, 21.235], [9.729, 7.497, 18.538], [2.858, 2.444, 21.222], [8.272, 2.444, 19.135], [0.233, 2.662, 18.675], [9.522, 7.69, 20.754], [8.287, 5.936, 19.076], [2.016, 6.096, 17.315], [7.063, 9.508, 17.278], [4.269, 7.691, 20.745], [3.522, 9.54, 15.204], [0.921, 10.246, 14.908], [4.402, 0.965, 15.009], [8.248, 0.82, 17.144], [3.841, 2.568, 11.709], [8.537, 7.314, 16.958], [9.03, 0.543, 14.22], [4.246, 7.308, 14.473], [5.668, 4.152, 16.831], [10.465, 6.241, 12.939]]}, "structure_after_r2SCAN": {"cell_angstrom": [10.5, 10.5, 28.0], "elements": "O O O O Si Si O Si Si Si Si O O Si O O O O Si O O O Si O O O Si Si O Si Si Si Si O O O O Si O O O Si O Si O O O O Si O O O O O O Si Si O Si O O O O O Si O O O O Si O O Hf O O O O O O O O O O O O O O Hf O Hf O Hf O O Hf O O O O O Hf Hf O Hf O O O O O Hf O Hf Hf Hf O Hf O Hf O Hf O O O O O O Hf Hf Hf O Hf O O O Hf Hf Hf O O O O Hf Hf O O O Lu O La O O La O Lu", "tags": "1110011010111111010010010010010001010111011110111000001101001110101001011121111211222112221122121211212122222221122212121212111222121121211211121111111111", "positions_angstrom": [[1.424, 5.773, 10.979], [4.79, 5.294, 13.1], [1.084, 2.924, 15.6], [1.158, 9.436, 7.317], [10.282, 9.322, 8.123], [6.105, 5.077, 12.257], [5.126, 10.018, 10.482], [3.871, 9.848, 6.631], [2.189, 3.715, 14.686], [7.702, 5.45, 6.583], [3.886, 0.162, 9.581], [3.803, 6.908, 10.638], [1.746, 8.414, 10.741], [8.053, 7.332, 15.134], [6.121, 3.501, 11.742], [8.14, 3.465, 10.312], [6.388, 6.367, 6.383], [1.557, 4.019, 13.182], [8.786, 3.986, 8.976], [4.925, 8.612, 6.461], [10.246, 4.612, 9.23], [4.45, 1.598, 8.953], [5.206, 7.167, 7.144], [0.6, 1.631, 12.93], [5.641, 7.363, 8.709], [8.546, 9.056, 5.543], [2.39, 7.086, 11.364], [4.771, 2.083, 7.439], [7.656, 3.997, 5.848], [1.19, 4.626, 9.874], [1.164, 9.407, 5.705], [3.706, 4.853, 8.039], [9.131, 0.048, 5.946], [4.774, 4.925, 9.266], [3.899, 6.18, 7.104], [7.679, 4.974, 12.752], [9.299, 10.493, 7.576], [8.002, 3.565, 11.927], [6.93, 10.39, 12.599], [9.766, 3.97, 12.166], [9.624, 7.906, 7.663], [0.062, 0.199, 13.608], [2.162, 7.035, 12.958], [7.646, 0.955, 13.598], [5.073, 8.524, 12.743], [0.422, 7.996, 5.297], [2.85, 0.775, 10.624], [6.267, 6.144, 11.026], [5.154, 6.403, 9.921], [3.931, 3.467, 7.208], [6.352, 2.299, 7.307], [4.395, 0.877, 6.396], [0.125, 0.099, 5.24], [2.744, 9.601, 5.446], [6.885, 6.184, 15.101], [0.598, 3.069, 12.248], [9.46, 7.758, 6.027], [0.076, 9.745, 12.335], [7.792, 2.586, 6.654], [8.871, 6.288, 5.807], [9.875, 7.437, 11.425], [8.14, 2.174, 12.683], [9.406, 7.036, 14.384], [8.246, 1.367, 5.664], [5.422, 9.934, 12.108], [8.867, 2.793, 7.865], [1.38, 3.223, 10.771], [2.251, 5.004, 8.738], [7.91, 5.144, 8.188], [0.174, 8.77, 11.063], [3.472, 9.816, 8.219], [10.242, 9.521, 9.705], [1.687, 2.102, 17.306], [2.304, 5.263, 15.237], [1.276, 9.206, 22.568], [5.398, 5.636, 18.605], [0.68, 0.175, 17.536], [3.073, 0.709, 16.784], [2.895, 5.902, 18.917], [6.519, 5.708, 22.571], [5.836, 7.514, 17.041], [3.436, 2.712, 14.41], [1.591, 7.455, 20.752], [9.334, 9.211, 22.519], [9.331, 5.715, 22.526], [5.632, 0.301, 16.757], [0.693, 7.796, 17.266], [5.372, 0.458, 22.14], [4.121, 3.965, 20.558], [7.963, 5.711, 21.049], [3.014, 9.238, 18.767], [4.376, 7.537, 18.45], [4.121, 0.458, 20.554], [6.847, 3.96, 20.756], [6.772, 5.591, 17.056], [6.846, 0.459, 20.755], [0.119, 5.432, 18.079], [4.077, 5.718, 22.517], [5.502, 2.142, 18.478], [2.716, 3.934, 17.342], [5.375, 3.959, 22.143], [4.342, 0.384, 18.453], [6.845, 7.46, 20.758], [4.366, 3.876, 18.435], [1.594, 0.458, 20.751], [9.373, 0.459, 20.565], [9.333, 2.209, 22.52], [6.52, 9.21, 22.571], [1.592, 3.962, 20.746], [2.709, 9.207, 21.035], [4.078, 9.21, 22.508], [9.49, 0.604, 18.446], [1.961, 9.368, 16.398], [0.129, 0.457, 22.146], [9.372, 3.962, 20.566], [5.371, 7.459, 22.144], [6.681, 1.548, 14.818], [0.129, 3.958, 22.147], [8.556, 9.142, 18.724], [0.126, 7.456, 22.15], [3.161, 7.406, 16.772], [1.275, 5.704, 22.57], [5.615, 9.274, 18.784], [1.276, 2.211, 22.563], [7.376, 8.804, 15.219], [2.983, 2.08, 18.974], [6.853, 2.184, 16.887], [2.712, 5.709, 21.038], [7.961, 9.21, 21.048], [4.078, 2.21, 22.508], [9.285, 3.956, 18.472], [6.52, 2.209, 22.567], [4.548, 0.659, 12.804], [8.133, 3.877, 16.852], [7.963, 2.209, 21.046], [9.622, 7.281, 18.366], [2.71, 2.211, 21.033], [8.123, 2.226, 18.914], [0.1, 2.44, 18.462], [9.374, 7.456, 20.565], [8.153, 5.71, 18.888], [1.893, 5.886, 17.141], [6.97, 9.278, 17.138], [4.121, 7.458, 20.556], [3.521, 9.358, 15.148], [0.956, 10.146, 14.84], [4.4, 0.785, 14.91], [8.182, 0.56, 16.985], [3.866, 2.531, 11.688], [8.413, 7.166, 16.813], [9.057, 0.396, 14.178], [4.239, 7.193, 14.342], [5.593, 3.919, 16.715], [10.451, 6.114, 12.851]]}, "run_times": ["melt and quench of 2 cells with the learned potential PET-MAD, 64 runs (154 atoms): 2,233 to 4,545 s each on 4 vCPUs (AMD EPYC, Intel Xeon).", "r²SCAN relaxation, 128 runs (154 atoms): 103 to 852 s each on 16 vCPUs (AMD EPYC, Intel Xeon).", "HSE06 single point, 4 runs (154 atoms): 422 to 694 s each on 16 vCPUs (AMD EPYC)."]}